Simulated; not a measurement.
{"formula": "InSn2Bi", "space_group": "P4/mmm", "property": "orbital make-up of the electronic states", "method": {"name": "r²SCAN+rVV10, with Löwdin's projections of the states", "program": "our DFT code", "known_error": "In our tests on 61 crystals, our DFT code and VASP agreed within 0.05 eV on a centre and 1 point on a share nine times in ten, but another choice of orbitals often changes a share by 10 to 60% of itself, and typically moves a centre by 0.1 eV, or by 0.3 for an early metal's d and 0.7 for a metal's p."}, "notes": ["Our DFT code projects the states on free atoms' orbitals, made orthogonal by Löwdin's method, and our own script averages over energy, so counts and shares are approximate.", "A shell's centre is the mean energy of the middle 80% of its filled states, over all its element's atoms, and its marks are the means around their 10% and 90% points. Its count includes its share of the bonds, so a formally empty shell has one too.", "Energies are from the Fermi level, and states are counted down to −17 eV. A shell may have gaps between its marks, so its centre is a mean and needn't be a level. Weight in a distant band can pull a mark far out, and the centre too.", "Densities of states are of both spins, and are converged to about 5%, except beside narrow peaks and in dips. Those at the Fermi level are averaged over about 0.1 eV, so beside a steep edge they take in its tail.", "The rest of the states lies in shells that aren't named, such as most elements' outer s, or in no orbital, as between the atoms.", "These states are calculated without spin–orbit coupling, which would split Bi 6p, In 5p and Sn 5p."], "structure": {"cell": {"a": 4.039, "c": 6.791}, "sites": [["In", "1a", 0, 0, 0], ["Sn", "2h", 0.5, 0.5, 0.2417], ["Bi", "1b", 0, 0, 0.5]], "relaxed_in": "r²SCAN+rVV10", "starting_structure": "a calculated one from the Alexandria database"}, "values": {"filled_shells": {"In 5s": {"electrons_per_atom": 1.4, "centre_eV": -4.57, "lower_mark_eV": -8.5, "upper_mark_eV": -1.0}, "In 5p": {"electrons_per_atom": 1.7, "centre_eV": -4.18, "lower_mark_eV": null, "upper_mark_eV": -0.6}, "Sn 5s": {"electrons_per_atom": 1.7, "centre_eV": -6.56, "lower_mark_eV": -9.4, "upper_mark_eV": -1.9}, "Sn 5p": {"electrons_per_atom": 2.3, "centre_eV": -3.13, "lower_mark_eV": -8.7, "upper_mark_eV": -0.6}, "Bi 6s": {"electrons_per_atom": 1.9, "centre_eV": -10.83, "lower_mark_eV": -12.4, "upper_mark_eV": -4.8}, "Bi 6p": {"electrons_per_atom": 3.0, "centre_eV": -3.05, "lower_mark_eV": -7.6, "upper_mark_eV": -0.6}}, "states_at_the_fermi_level_per_eV_per_atom": 0.53, "mean_states_per_eV_per_atom_in_ranges_from_the_fermi_level": {"−1.5 to 0 eV": 0.5, "−0.3 to 0 eV": 0.48, "0 to 0.3 eV": 0.58, "0 to 1.5 eV": 0.54}, "shares_at_the_fermi_level_percent": {"Sn 5p": 43, "Bi 6p": 24, "In 5p": 15, "Sn 5s": 7, "In 5s": 6, "Bi 6s": 1, "the rest": 3}, "states_at_the_fermi_level_per_eV_per_atom_of_its_element": {"In 5s": 0.14, "In 5p": 0.32, "Sn 5s": 0.077, "Sn 5p": 0.46, "Bi 6s": 0.031, "Bi 6p": 0.52}}, "ground_state": {"method": "r²SCAN+rVV10", "program": "our DFT code", "energy_above_hull_meV_per_atom": 161, "magnetic_order": "none"}, "notes_on_the_results": {"notes": ["Part of In 5p lies far down, among the s bands, which pull its lower mark down to −9.7 eV, so that isn't given as a value.", "Within 1.5 eV of the Fermi level the density of states, per eV and atom and averaged over about 0.1 eV, is highest (0.59) at +0.20 eV. Within 1.5 eV of the Fermi level it is lowest (0.46) at −0.25 eV."]}, "run_times": {"this_property": ["Our DFT code, r²SCAN+rVV10 single point with density of states (4 atoms, 486 k-points, 2,560-point k-mesh for the density of states): 28 s on 4 vCPUs (AMD EPYC)."]}}